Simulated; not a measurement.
{"formula": "CaAg2IrF8", "space_group": "P2/m", "property": "surface energy and work function", "of": {"face": "(0 0 1)", "terminations": ["3 F, with CaIr at 1.17 Å beneath it as cut", "F, with 2 Ag at 1.48 Å beneath it as cut"]}, "method": {"name": "r²SCAN on a slab", "program": "dft", "known_error": "In our r²SCAN tests on four faces of Fe and Ni, work functions were 0.25 to 1.0 eV too low, and Fe's mean surface energy matched measurement; other magnets' are untested."}, "notes": ["The slab was started in the crystal's magnetic order, and no other was tried at the face.", "The surface stress is rough: in our test on one face of a metal, it went from 0.8 to 1.9 N/m with the mesh and the thickness.", "The moments are sizes, for each element's outermost atoms, however deep those lie. Each is within a sphere whose radius is about 0.4 of its atom's shortest bond, so a change in that bond at the face changes the value by that alone.", "The cut parts a slightly buckled plane of atoms, and a face that ends in the whole plane can have very different values.", "The slab's two sides differ, so its energy and stress are their means, and any pair of numbers is in the order of the terminations.", "The slab is bare and stoichiometric. A learned potential (PET-OMat) chose its cut and starting positions, from which r²SCAN relaxed it, with its middle held. A reconstruction may have been missed, and no other thickness was tried.", "The values leave out spin–orbit coupling.", "The remaining notes are on the crystal's structure and ground state.", "Without a U, r²SCAN can turn an insulating oxide or halide with moments into a metal.", "The magnetic orders were compared without spin–orbit coupling, which is strong on Ir, and can change which is lowest.", "r²SCAN can give a metal moments that are too large, or that the real one lacks, and can choose the wrong order."], "caution": "The crystal's structure or ground state is in some doubt; see the notes after the results.", "values": {"mean_surface_energy_J_per_m2": 0.58, "work_function_eV": [6.53, 6.91], "mean_tensile_surface_stress_averaged_over_directions_N_per_m": 0.4, "outer_atoms_move_out_from_slab_middle_A": [{"F": -0.17}, {"F": -0.29}], "moment_within_spheres_of_topmost_atoms_μB": [{"Ir": 0.49}, {"Ir": 0.33}], "their_moment_within_spheres_in_the_crystal_μB": [{"Ir": 0.37}, {"Ir": 0.37}]}, "structure": {"cell": {"a": 4.174, "b": 7.189, "c": 5.612, "beta": 96.53}, "sites": [["Ag", "2i", 0, 0.2502, 0], ["Ca", "1g", 0.5, 0, 0.5], ["Ir", "1h", 0.5, 0.5, 0.5], ["F", "2m", 0.0252, 0, 0.2651], ["F", "2n", 0.1004, 0.5, 0.2867], ["F", "4o", 0.4205, 0.2855, 0.7083]], "relaxed_in": "r²SCAN", "starting_structure": "a calculated one from the Alexandria database", "slab": {"atoms": 36, "thickness_A": 16.7, "surface_cell": {"a": 4.17, "b": 7.19, "gamma": 90.0}}}, "ground_state": {"method": "r²SCAN", "program": "dft", "energy_above_hull_meV_per_atom": 54, "magnetic_order": "ferromagnetic", "kind_of_order_is_decided_in_this_method": false}, "notes_on_the_results": {"notes": ["The cut breaks 13.3 Ag–F (2.42 to 2.55 Å) and 6.7 Ca–F (2.25 to 2.68 Å) bonds per nm², besides 6.7 Ag–F (2.77 Å) contacts, for the two new faces together.", "Another cut of this face gives 0.55 J/m².", "The remaining notes are on the crystal's structure and ground state.", "The magnetic order is undecided, since the lowest states are too close to rank with confidence.", "The ground state's Fermi level lies about 0.4 eV below a gap of about 2.1 eV, with 1 hole between them for every 12 atoms."]}, "run_times": {"this_property": ["The learned potential PET-OMat, first guess at the structure, which DFT may not use (12 atoms): 10 s on 4 vCPUs (AMD EPYC).", "The learned potential PET-OMat, screening and relaxations of candidate slabs, 3 runs (at most 96 atoms): from 3.5 min (1 face) to 14 min (14 faces) on 16 vCPUs, summing to 22 min.", "r²SCAN relaxation in a fixed cell, 4 runs (spin-polarised, cell with vacuum): from 3.3 min (48 atoms, 36 k-points, 6 steps) to 6.8 min (36 atoms, 54 k-points, 8 steps) on 16 vCPUs (Intel Xeon), summing to 19 min.", "r²SCAN single point, 7 runs (spin-polarised): from 85 s (24 atoms, 650 k-points) to 5.5 min (36 atoms, 104 k-points, cell with vacuum) on 16 vCPUs (Intel Xeon), summing to 24 min.", "Together these used 17 vCPU-hours.", "These runs were for 4 cuts of its faces together."]}}